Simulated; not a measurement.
{"formula": "TaNi4Al5", "space_group": "P4/mmm", "property": "relaxed structure and formation energy", "method": {"name": "r²SCAN", "program": "dft", "known_error": "On alloys and other crystals with few anions or none in our tests, it missed measured formation enthalpies by 0.05 eV per atom and volumes by 1.5% on average. Its competing phases and elements may have used any of our builds. Put on one zero, their energies agreed within 0.13 meV per atom in nine of ten, but about one magnetic run in fifty ended in another state."}, "notes": ["A learned potential took the relaxation's first steps, and DFT finished it. No distortion of lower symmetry was looked for, except any that an order of spins or orbitals brings, so the crystal may be unstable against one.", "The values with spin–orbit coupling rest on a further run, with no atom moved. All the others leave it out.", "The hull is built from a list of measured and predicted phases of these elements, in the same method. Most of those were relaxed by a learned potential and then loosely by DFT, which in a few left the potential's cell as it was.", "In our tests the cohesive energies of 22 transition metals missed by 0.4 eV per atom on average, and a compound carries its elements' errors in proportion.", "The states at the Fermi level are averaged over about 0.1 eV.", "A label such as Ni1 counts that element's sites, in the structure's order.", "The formation energy is relative to bcc Ta, ferromagnetic fcc Ni and fcc Al.", "Our list of phases has no other structure of this formula, so none was compared."], "structure": {"cell": {"a": 2.859, "c": 15.495}, "sites": [["Ta", "1a", 0, 0, 0], ["Ni", "2g", 0, 0, 0.2218], ["Ni", "2g", 0, 0, 0.4077], ["Al", "1d", 0.5, 0.5, 0.5], ["Al", "2h", 0.5, 0.5, 0.1305], ["Al", "2h", 0.5, 0.5, 0.3146]], "relaxed_in": "r²SCAN", "before_relaxation": {"source": "a calculated one from the Alexandria database", "space_group": "P4/mmm", "cell": {"a": 2.892, "c": 15.543}, "sites": [["Ta", "1a", 0, 0, 0], ["Ni", "2g", 0, 0, 0.2212], ["Ni", "2g", 0, 0, 0.4077], ["Al", "1d", 0.5, 0.5, 0.5], ["Al", "2h", 0.5, 0.5, 0.1302], ["Al", "2h", 0.5, 0.5, 0.3144]]}}, "values": {"formation_energy_eV_per_atom": -0.605, "energy_above_hull_meV_per_atom": 28, "cohesive_energy_eV_per_atom": 5.06, "band_gap_eV": 0.0, "states_at_fermi_level_per_eV_per_atom": 0.36, "unenhanced_sommerfeld_coefficient_mJ_per_K2_per_mol_of_atoms": 0.86, "density_g_per_cm3": 7.22, "volume_Å3_per_atom": 12.67, "magnetic_order": "none", "formation_energy_with_spin_orbit_eV_per_atom": -0.605, "band_gap_with_spin_orbit_eV": 0.0, "states_at_fermi_level_with_spin_orbit_per_eV_per_atom": 0.36, "dimensions_of_bonding": 3, "is_polar": false, "nearest_neighbours_Å": {"Ni–Al": 2.47, "Ta–Ta": 2.86}, "neighbours": {"Ta": "4 Ta at 2.86 Å and 8 Al at 2.86 Å [cuboctahedron]", "Ni1": "8 Al (4 at 2.47 and 4 at 2.48 Å) and 5 Ni (4 at 2.86 and 1 at 2.88 Å)", "Ni2": "8 Al at 2.48 Å and 6 Ni (5 at 2.86 and 1 at 2.88 Å)", "Al1": "8 Ni at 2.48 Å and 6 Al (4 at 2.86 and 2 at 2.87 Å)", "Al2": "4 Ni at 2.47 Å, 5 Al (1 at 2.85 and 4 at 2.86 Å) and 4 Ta at 2.86 Å", "Al3": "8 Ni at 2.48 Å and 6 Al (1 at 2.85, 4 at 2.86 and 1 at 2.87 Å)"}, "shortest_distances_of_other_pairs_Å": {"Ta–Ni": 3.44}, "lowest_mixture_of_other_formulas": [{"formula": "NiAl", "space_group": "Pm-3m", "share_of_atoms": 0.7, "formation_energy_eV_per_atom": -0.676, "structure_is_from": "the Materials Project"}, {"formula": "Ta2NiAl3", "space_group": "P6_3/mmc", "share_of_atoms": 0.3, "formation_energy_eV_per_atom": -0.532, "structure_is_from": "Alexandria"}], "energy_above_that_mixture_meV_per_atom": 28}, "notes_on_the_results": {"notes": ["The relaxed crystal is itself among the listed phases, one from Alexandria.", "No lower state came from starting with parallel spins."]}, "run_times": {"relaxation_and_ground_state": ["The learned potential PET-OMat, first guess at the structure, which DFT may not use (10 atoms): 11 s on 4 vCPUs (AMD EPYC).", "r²SCAN single point, 5 runs (10 atoms): from 10 s (288 k-points, light settings) to 17 s (288 k-points, spin-polarised, light settings) on 4 vCPUs (AMD EPYC), summing to 72 s.", "r²SCAN relaxation (10 atoms, 324 k-points, 6 steps): 21 s on 4 vCPUs (AMD EPYC).", "r²SCAN single point with band energies (10 atoms, 392 k-points, bands at 175 k-points): 8 s on 16 vCPUs (AMD EPYC).", "r²SCAN single point with density of states (10 atoms, 162 k-points, 1,296-point k-mesh for the density of states): 21 s on 4 vCPUs (AMD EPYC).", "r²SCAN+SOC single point with density of states (10 atoms, 162 k-points, 1,296-point k-mesh for the density of states): 15 s on 16 vCPUs (AMD EPYC).", "Together these used 14 vCPU-minutes."]}}